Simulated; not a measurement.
{"material": "amorphous SiO₂/largely crystalline HfO₂ with an oxide layer of 75% Pb and 25% Th", "family": "dipole layers between amorphous silica and largely crystalline hafnia", "design": {"dopant": "Pb", "codopant": "Th", "share": 25}, "added_cations_1e14_per_cm2": {"Pb": 5.44, "Th": 1.81}, "method": "Learned potentials made this structure. NEP89 quenched the two films, and PET-MAD relaxed them, and then, with every mass set to 25 u, melted the middle of the stack at 5000 K, held it at 3200 K for 4.5 ps, cooled it to 1400 K in 9 ps and then to 100 K, and relaxed it. r²SCAN at 500 eV (PAW, Γ point, dipole correction) then relaxed it for up to 12 steps, towards 0.12 eV/Å. Atoms tagged 0 stayed where the potentials put them, and those tagged 2 moved as one body. The undoped stacks' and crystalline oxides' values were calculated beforehand in the DFT code, with the same PAW files. A threshold shift is the vacuum step of a blank, which is the same stack with a layer of HfO₂, less this stack's.", "check_against_measurements": "This method missed its check: for six elements, differences between mean shifts were 0.32 V off, where 0.25 was allowed and predicting no change gives 0.44. That supports a large change's direction, and not its size. The other quantities are unchecked. No measured shift was compared for Pb. No measured shift was compared for Th.", "limits": "There is no silicon channel, gate metal or fixed charge, and the layer was put at the interface by hand. The potentials have no explicit long-range electrostatics. PET-MAD's energies favour large dipoles more than r²SCAN's do, so it probably exaggerates differences between layers. The slab's free faces can set its gap. The melt's height is fixed by an assumed volume for each oxide, which the added thickness mostly repeats.", "note": "This is one small glass. Its step scatters from glass to glass by 0.6 to 1.2 V, depending on the layer, so only the mean of many is a prediction. A state's shares are as the DFT code divides it among the atoms, and another division would give other shares.", "zero_of_the_shifts": "The blank only adds HfO₂ to HfO₂, which should shift nothing, yet its vacuum step lies 0.26 ± 0.05 V from that of the stack with no layer, for an unknown cause. So the zero of these shifts is unsure by about that much, and those from the blank were mostly more negative than the measured ones.", "threshold_shift_of_all_cells_V": {"mean": -0.705, "standard_error": 0.078, "cells": 128, "mean_from_the_stack_with_no_layer": -0.44}, "r2SCAN": {"vacuum_step_hafnia_less_silica_eV": 0.21, "slab_gap_eV": 2.097, "highest_filled_state_shares": {"O": 0.94, "Si": 0.0, "Hf": 0.05, "Pb": 0.01, "Th": 0.0}, "lowest_empty_state_shares": {"O": 0.33, "Si": 0.02, "Hf": 0.0, "Pb": 0.65, "Th": 0.0}, "threshold_shift_V": -1.802, "largest_force_left_eV_per_angstrom": 0.076, "dopants": {"Pb": {"effective_coordination_number": 3.24, "oxygen_bond_angstrom": 2.288, "share_of_its_oxygens_on_Si": 0.43, "share_of_its_oxygens_on_Hf": 0.62}, "Th": {"effective_coordination_number": 5.68, "oxygen_bond_angstrom": 2.366, "share_of_its_oxygens_on_Si": 0.33, "share_of_its_oxygens_on_Hf": 0.67}}, "Si_O_Si_bridges": 43, "oxygens_on_one_Si": 10, "O_O_bonds": 0}, "structure_from_the_learned_potentials": {"cell_angstrom": [10.5, 10.5, 29.0], "elements": "O O O Si O Si O Si O O O Si Si O Si O Si O O Si O O O Si Si O O O Si Si O Si O Si O Si O Si O Si O O Si O Si O O O O Si O O O O O O O O O O Si O Si O Si O O O O O Si O O O O O Hf O Hf Hf Hf Hf O O O O Hf O O Hf O O Hf O O Hf O O Hf O O O Hf O O O O Hf O Hf Hf O O O Hf O Hf O Hf O Hf O O Hf O O O O O O O O O O Hf Hf O Hf O Hf O O Hf O O O Pb Pb O O Th Th O Pb O O Pb Pb O O O Pb", "tags": "000101100101110000010110110111000110101010011011010010101100001101010001111121112211212122222212221121112121221222111212111222212112112122122112111111111111111111", "positions_angstrom": [[5.747, 2.725, 7.441], [1.735, 3.892, 5.472], [0.318, 4.396, 7.619], [6.214, 3.104, 8.961], [6.294, 5.914, 7.301], [6.912, 1.688, 11.593], [1.798, 4.042, 9.951], [0.259, 4.372, 5.991], [9.318, 0.576, 5.21], [7.969, 5.06, 11.908], [5.131, 6.697, 5.205], [9.649, 8.484, 10.93], [0.719, 4.901, 9.106], [8.501, 1.591, 11.926], [8.843, 1.992, 5.871], [10.344, 5.91, 5.588], [7.461, 5.685, 8.403], [9.013, 8.357, 5.85], [1.593, 8.544, 7.574], [6.805, 8.065, 10.314], [6.5, 4.325, 5.25], [5.686, 8.908, 9.502], [9.782, 9.774, 11.917], [5.953, 2.95, 5.852], [1.604, 7.963, 9.056], [0.91, 2.794, 14.666], [3.918, 0.04, 8.437], [9.88, 5.124, 10.027], [9.5, 5.459, 11.575], [4.264, 8.974, 8.762], [9.634, 3.344, 5.381], [9.035, 6.769, 6.052], [1.346, 0.962, 8.243], [5.222, 5.564, 15.096], [6.199, 0.327, 12.127], [6.416, 5.857, 5.672], [3.05, 8.379, 9.715], [2.049, 9.017, 6.092], [6.389, 2.979, 12.455], [10.226, 0.905, 8.274], [6.95, 6.545, 9.718], [4.352, 7.884, 7.544], [3.193, 3.701, 6.2], [1.506, 6.353, 8.97], [7.05, 4.352, 13.059], [0.735, 9.336, 5.234], [6.401, 8.206, 11.889], [5.862, 5.338, 13.551], [9.304, 1.963, 7.44], [6.136, 9.428, 12.995], [8.743, 6.346, 7.625], [9.842, 10.011, 7.547], [10.458, 4.636, 12.605], [4.4, 3.028, 5.287], [0.424, 8.534, 9.956], [3.531, 5.275, 6.681], [4.979, 3.818, 9.673], [3.591, 5.883, 14.86], [7.236, 1.981, 5.536], [2.794, 10.474, 6.199], [9.833, 9.723, 5.947], [7.792, 6.409, 5.097], [9.845, 0.862, 11.403], [6.675, 1.905, 9.988], [3.943, 6.858, 6.307], [9.761, 0.903, 9.798], [7.516, 4.09, 8.72], [9.662, 7.089, 11.771], [2.828, 7.73, 5.494], [3.059, 2.506, 7.322], [2.815, 0.906, 7.552], [8.281, 8.693, 10.105], [2.644, 0.267, 19.211], [5.933, 0.484, 19.333], [7.598, 8.65, 17.465], [5.765, 6.929, 15.768], [0.504, 5.633, 23.473], [2.368, 8.32, 15.632], [2.791, 4.178, 18.864], [0.404, 6.957, 19.631], [2.255, 8.297, 22.368], [7.503, 5.634, 23.473], [10.323, 9.99, 16.792], [9.178, 8.058, 20.056], [7.505, 6.886, 21.889], [5.74, 8.141, 20.261], [9.254, 8.297, 22.371], [5.756, 2.843, 20.319], [7.502, 4.162, 22.085], [5.751, 3.046, 22.375], [0.503, 9.412, 22.085], [9.252, 4.486, 23.9], [7.505, 0.381, 23.479], [7.502, 1.635, 21.897], [9.254, 3.062, 20.288], [0.504, 0.38, 23.479], [5.758, 9.734, 23.9], [2.254, 4.484, 23.902], [0.783, 1.015, 19.9], [0.433, 2.143, 18.264], [7.506, 9.414, 22.082], [2.176, 7.949, 20.288], [7.497, 1.787, 19.696], [8.101, 0.905, 17.792], [5.748, 1.678, 23.851], [1.006, 4.98, 19.471], [2.252, 6.926, 23.84], [10.082, 4.246, 14.683], [5.753, 6.929, 23.843], [4.002, 5.633, 23.471], [0.241, 1.536, 16.293], [4.0, 4.16, 22.083], [9.252, 9.732, 23.903], [9.255, 1.676, 23.851], [1.981, 9.47, 17.561], [9.63, 3.474, 16.511], [1.991, 6.332, 16.214], [2.251, 1.674, 23.854], [9.726, 3.966, 18.593], [5.751, 4.488, 23.897], [4.286, 1.443, 19.747], [2.311, 2.681, 20.266], [0.401, 5.951, 15.16], [2.251, 3.043, 22.378], [0.503, 6.885, 21.887], [4.004, 6.886, 21.887], [2.256, 9.731, 23.898], [9.4, 5.91, 18.582], [9.256, 6.927, 23.845], [3.922, 8.664, 17.896], [0.684, 1.461, 11.984], [0.503, 1.633, 21.896], [3.959, 2.629, 18.133], [9.082, 1.174, 15.153], [9.252, 3.045, 22.376], [4.001, 7.556, 19.629], [4.0, 1.634, 21.895], [5.756, 8.297, 22.368], [0.547, 9.609, 19.056], [4.006, 0.381, 23.478], [4.008, 9.413, 22.084], [9.197, 0.491, 20.018], [9.045, 9.682, 18.474], [0.503, 4.16, 22.086], [5.578, 4.168, 15.861], [8.063, 3.99, 14.293], [3.692, 5.317, 10.285], [9.377, 9.459, 14.672], [2.076, 0.652, 16.398], [2.214, 4.508, 17.004], [7.314, 2.435, 16.262], [5.782, 9.105, 16.384], [7.153, 9.396, 14.259], [3.733, 2.363, 15.912], [4.726, 9.224, 13.777], [1.317, 7.377, 17.818], [7.322, 6.499, 19.573], [2.985, 7.944, 13.566], [7.701, 3.382, 18.305], [4.01, 5.708, 19.042], [5.644, 0.917, 16.101], [1.844, 3.141, 12.4]]}, "structure_after_r2SCAN": {"cell_angstrom": [10.5, 10.5, 29.0], "elements": "O O O Si O Si O Si O O O Si Si O Si O Si O O Si O O O Si Si O O O Si Si O Si O Si O Si O Si O Si O O Si O Si O O O O Si O O O O O O O O O O Si O Si O Si O O O O O Si O O O O O Hf O Hf Hf Hf Hf O O O O Hf O O Hf O O Hf O O Hf O O Hf O O O Hf O O O O Hf O Hf Hf O O O Hf O Hf O Hf O Hf O O Hf O O O O O O O O O O Hf Hf O Hf O Hf O O Hf O O O Pb Pb O O Th Th O Pb O O Pb Pb O O O Pb", "tags": "000101100101110000010110110111000110101010011011010010101100001101010001111121112211212122222212221121112121221222111212111222212112112122122112111111111111111111", "positions_angstrom": [[5.747, 2.725, 7.441], [1.735, 3.892, 5.472], [0.318, 4.396, 7.619], [6.201, 3.129, 8.962], [6.294, 5.914, 7.301], [6.951, 1.722, 11.57], [1.836, 4.03, 9.894], [0.259, 4.372, 5.991], [9.318, 0.576, 5.21], [8.016, 5.034, 11.743], [5.131, 6.697, 5.205], [9.654, 8.467, 10.867], [0.774, 4.914, 9.077], [8.548, 1.681, 11.871], [8.843, 1.992, 5.871], [10.344, 5.91, 5.588], [7.461, 5.685, 8.403], [9.013, 8.357, 5.85], [1.593, 8.544, 7.574], [6.845, 8.078, 10.272], [6.5, 4.325, 5.25], [5.722, 8.931, 9.472], [9.675, 9.763, 11.85], [5.953, 2.95, 5.852], [1.651, 7.962, 9.056], [1.022, 2.755, 14.391], [3.918, 0.04, 8.437], [9.913, 5.188, 9.924], [9.551, 5.454, 11.481], [4.291, 8.979, 8.759], [9.634, 3.344, 5.381], [9.035, 6.769, 6.052], [1.346, 0.962, 8.243], [5.338, 5.596, 14.973], [6.295, 0.358, 12.136], [6.416, 5.857, 5.672], [3.092, 8.378, 9.715], [2.049, 9.017, 6.092], [6.404, 3.018, 12.412], [10.226, 0.905, 8.274], [6.92, 6.546, 9.697], [4.352, 7.884, 7.544], [3.193, 3.701, 6.2], [1.588, 6.354, 8.948], [7.116, 4.404, 12.944], [0.735, 9.336, 5.234], [6.517, 8.252, 11.85], [5.996, 5.463, 13.413], [9.304, 1.963, 7.44], [6.207, 9.442, 12.992], [8.743, 6.346, 7.625], [9.842, 10.011, 7.547], [10.54, 4.6, 12.435], [4.4, 3.028, 5.287], [0.482, 8.542, 9.966], [3.531, 5.275, 6.681], [4.966, 3.884, 9.618], [3.703, 5.839, 14.674], [7.236, 1.981, 5.536], [2.794, 10.474, 6.199], [9.833, 9.723, 5.947], [7.792, 6.409, 5.097], [9.843, 0.85, 11.382], [6.64, 1.92, 9.976], [3.943, 6.858, 6.307], [9.737, 0.899, 9.776], [7.516, 4.09, 8.72], [9.678, 7.084, 11.72], [2.828, 7.73, 5.494], [3.059, 2.506, 7.322], [2.815, 0.906, 7.552], [8.333, 8.638, 9.961], [2.721, 0.126, 18.857], [5.89, 0.26, 18.821], [7.74, 8.275, 17.43], [5.814, 6.959, 15.691], [0.576, 5.434, 23.126], [2.346, 8.236, 15.349], [2.822, 4.008, 18.494], [0.493, 6.739, 19.346], [2.327, 8.098, 22.021], [7.574, 5.434, 23.126], [10.43, 9.86, 16.489], [9.312, 7.879, 19.745], [7.576, 6.687, 21.542], [5.792, 7.978, 19.896], [9.325, 8.098, 22.024], [5.85, 2.596, 19.955], [7.573, 3.963, 21.738], [5.822, 2.847, 22.028], [0.574, 9.213, 21.738], [9.323, 4.286, 23.553], [7.576, 0.182, 23.132], [7.573, 1.436, 21.55], [9.312, 2.851, 19.944], [0.575, 0.181, 23.132], [5.829, 9.535, 23.554], [2.325, 4.284, 23.556], [0.86, 0.868, 19.566], [0.516, 1.98, 17.924], [7.578, 9.215, 21.735], [2.245, 7.773, 19.959], [7.528, 1.544, 19.321], [7.991, 0.513, 17.354], [5.82, 1.479, 23.505], [1.063, 4.77, 19.185], [2.323, 6.727, 23.494], [10.183, 4.224, 14.487], [5.825, 6.73, 23.496], [4.074, 5.434, 23.124], [0.384, 1.412, 15.941], [4.071, 3.961, 21.736], [9.323, 9.533, 23.556], [9.326, 1.477, 23.505], [2.063, 9.343, 17.244], [9.722, 3.307, 16.215], [2.059, 6.245, 15.945], [2.322, 1.474, 23.507], [9.81, 3.78, 18.286], [5.822, 4.289, 23.55], [4.315, 1.294, 19.396], [2.386, 2.498, 19.913], [0.44, 5.947, 14.911], [2.323, 2.844, 22.031], [0.574, 6.686, 21.541], [4.075, 6.687, 21.541], [2.327, 9.532, 23.552], [9.494, 5.719, 18.243], [9.327, 6.728, 23.498], [3.98, 8.52, 17.614], [0.749, 1.315, 11.914], [0.574, 1.434, 21.549], [3.996, 2.487, 17.78], [9.24, 1.025, 14.808], [9.323, 2.846, 22.03], [4.057, 7.342, 19.322], [4.072, 1.435, 21.549], [5.828, 8.098, 22.022], [0.655, 9.48, 18.759], [4.077, 0.182, 23.132], [4.079, 9.214, 21.738], [9.233, 0.325, 19.636], [9.183, 9.473, 18.176], [0.575, 3.961, 21.739], [5.688, 4.132, 15.611], [8.173, 4.01, 14.118], [3.681, 5.29, 10.427], [9.464, 9.247, 14.454], [2.197, 0.536, 16.05], [2.163, 4.376, 16.674], [7.427, 2.266, 15.893], [5.97, 9.17, 16.512], [7.216, 9.372, 14.254], [3.856, 2.284, 15.552], [4.756, 9.269, 13.665], [1.405, 7.238, 17.552], [7.406, 6.387, 19.12], [3.137, 7.9, 13.364], [7.804, 3.079, 17.943], [4.044, 5.522, 18.648], [5.678, 0.899, 15.752], [1.968, 2.967, 12.316]]}, "run_times": ["melt and quench of 2 cells with the learned potential PET-MAD, 64 runs (162 atoms): 2,107 to 6,017 s each on 4 vCPUs (AMD EPYC, Intel Xeon).", "r²SCAN relaxation, 128 runs (162 atoms): 150 to 1,161 s each on 16 vCPUs (AMD EPYC, Intel Xeon).", "HSE06 single point, 4 runs (162 atoms): 513 to 1,019 s each on 16 vCPUs (AMD EPYC, Intel Xeon)."]}